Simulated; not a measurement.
{"formula": "CaFe4O6", "space_group": "Cmcm", "property": "magnetocrystalline anisotropy and orbital moments", "method": {"name": "r²SCAN with spin–orbit coupling, by second variation with a local stand-in for r²SCAN's exchange–correlation kernel in the spins' response", "program": "dft", "known_error": "On insulators with first-row d³ or high-spin d⁵ ions in our tests, it missed the measured anisotropy by up to 0.35 meV per magnetic atom."}, "notes": ["These values belong to the calculated collinear order, which may well not be the real one, and another order would have others.", "Orbital moments are means over a site's atoms, within atomic spheres, in second variation, and positive where parallel to the atom's spin.", "The finest k-mesh has 320 points, with 249 empty bands and a smearing of 0.05 eV.", "The anisotropy is for 0 K, and includes the dipolar energy. We haven't tested the orbital moments against measurements.", "The remaining notes are on the crystal's structure and ground state.", "In our tests on oxides, the gap in r²SCAN with a U missed measured ones by 0.5 eV on average, and was about as often too wide as too narrow.", "r²SCAN+U can choose the wrong magnetic order, or give one to a crystal that really has none."], "caution": "The crystal's structure or ground state is in some doubt; see the notes after the results.", "structure": {"cell": {"a": 3.057, "b": 10.132, "c": 15.068}, "sites": [["Ca", "4c", 0, 0.1631, 0.25], ["Fe", "8f", 0, 0.0905, 0.633], ["Fe", "8f", 0, 0.3609, 0.5439], ["O", "4a", 0, 0, 0], ["O", "4c", 0, 0.8326, 0.25], ["O", "8f", 0, 0.2888, 0.085], ["O", "8f", 0, 0.459, 0.657]], "relaxed_in": "r²SCAN+U (U = 2.5 eV on Fe)", "starting_structure": "a measured one from the Crystallography Open Database"}, "values": {"anisotropy_constant_MJ_per_m3": 0.59, "anisotropy_energy_meV_per_magnetic_atom": 0.11, "easy_axis": "c", "hard_axis": "[1 −0.05 0]", "direction_is_clear_of_the_known_error": false, "orbital_moments_μB": {"spins along c": {"Fe1": 0.028, "Fe2": 0.04}, "spins along [120]": {"Fe1": 0.023, "Fe2": 0.04}}}, "ground_state": {"method": "r²SCAN+U", "program": "dft", "energy_above_hull_meV_per_atom": 22, "magnetic_order": "antiferromagnetic"}, "notes_on_the_results": {"notes": ["In the calculated order, spins are opposed in half of the Fe2–Fe2 pairs at 3.02 Å and in none of the Fe1–Fe2 pairs at 3.05 Å. An element's sites are numbered as they come in the structure. The real crystal's pattern can be another.", "Spin–orbit coupling is added to the collinear state by second variation. In r²SCAN the spin moments within atomic spheres are Fe1 ±3.65, Fe2 ±3.46, O3 ±0.06, O4 ±0.09 μB. This calculation leaves out the U, so its moments and gap differ from the ground state's. Without spin–orbit coupling, and on a rough k-mesh, the gap is about 0.2 eV.", "The easiest direction comes out as c. Spins along [120] cost 0.107 meV per magnetic atom more, and along [1 −0.05 0], the hardest, 0.379. The barrier between the first two is K = 0.59 MJ/m³. In our tests on insulators semilocal functionals have missed by as much as this K, so which direction is easiest is in some doubt. The order has less symmetry than the crystal, and this is for the domain whose spins are reversed by the shortest step along [1 −1 0] and kept by that along [110].", "In meV per magnetic atom, the energy along [120] less that along c is made of +0.151 from spin–orbit coupling in second variation and −0.044 from the dipolar fields of every atom's moment, an anion's too (without a sample's shape). Half the change in each element's spin–orbit energy is Ca +0.001, Fe +0.175, O −0.024. That splits what two elements cause together equally between them, and would add up to the first part if second order were exact.", "The remaining notes are on the crystal's structure and ground state.", "The lowest calculated mixture of competing phases rests on the fitted energy of Fe, with which that metal's compounds are usually off by 0.1 eV for each of its atoms, and seldom by over 0.3. Alloys and other metal-rich compounds of Fe are left out in r²SCAN+U, and one of them might lower the mixture.", "In its magnetic order, a distortion shifts atoms by up to 0.02 Å, which is averaged out in the structure that is given."]}, "run_times": {"this_property": ["r²SCAN single point with force-theorem magnetic anisotropy, 2 runs (44 atoms, spin-polarised): 2.1 min (20 k-points) and 10 min (40 k-points) on 16 vCPUs (AMD EPYC).", "r²SCAN single point with force-theorem magnetic anisotropy (44 atoms, 40 k-points, 320-point k-mesh for the non-self-consistent bands, spin-polarised): 6.5 min on 32 vCPUs (AMD EPYC).", "r²SCAN single point with force-theorem magnetic anisotropy, stopped by an error, 2 runs (44 atoms, 40 k-points, spin-polarised): 2.7 min and 7.7 min (320-point k-mesh for the non-self-consistent bands) on 16 vCPUs (AMD EPYC).", "pymatgen, Ewald sums of magnetic dipoles: 2 s on 4 vCPUs (AMD EPYC).", "Together these used 9.5 vCPU-hours."]}}